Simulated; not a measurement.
{"formula": "BaCaSn3", "space_group": "Cmce", "property": "electric field gradients and quadrupole couplings", "method": {"name": "r²SCAN", "program": "dft", "known_error": "In our tests on 74 crystals, 83 quadrupole couplings of various elements lay typically 10% from the measured ones, and within 25% four times in five, though small ones can be far off."}, "notes": ["The gradients are for atoms at rest. Vzz is the tensor's principal value of largest size. A coupling is the size of eQVzz/h, for the isotope's tabulated quadrupole moment Q (Stone, IAEA, INDC(NDS)-0833, 2021). A site's number counts its element's sites in the structure's order.", "Spin–orbit coupling is left out, which can move the gradients at and beside Sn. In our tests it moved some heavy elements' by next to nothing, and Bi's in Bi₂Se₃ by over half."], "caution": "Some of these results are doubtful; see the notes after them.", "structure": {"cell": {"a": 16.049, "b": 9.536, "c": 17.355}, "sites": [["Ba", "8d", 0.2181, 0, 0], ["Ba", "8f", 0, 0.1775, 0.4143], ["Ca", "16g", 0.1342, 0.0093, 0.2288], ["Sn", "8f", 0, 0.0675, 0.0857], ["Sn", "8f", 0, 0.2204, 0.7181], ["Sn", "16g", 0.1186, 0.1876, 0.5929], ["Sn", "16g", 0.2246, 0.236, 0.3353]], "relaxed_in": "r²SCAN", "starting_structure": "a measured one from the Crystallography Open Database"}, "values": {"sites": {"Ba1": {"Vzz_1e21_V_per_m2": -2.85, "asymmetry": 0.29, "Vzz_axis": "at 75° to its shortest bond (to Sn)", "isotope": "137Ba", "quadrupole_coupling_size_MHz": 16.3, "highest_NQR_line_MHz": 8.25}, "Ba2": {"Vzz_1e21_V_per_m2": -3.48, "asymmetry": 0.48, "Vzz_axis": "along c", "isotope": "137Ba", "quadrupole_coupling_size_MHz": 19.9, "highest_NQR_line_MHz": 10.3}, "Ca": {"Vzz_1e21_V_per_m2": 1.22, "asymmetry": 0.69, "isotope": "43Ca", "quadrupole_coupling_size_MHz": 1.2, "highest_NQR_line_MHz": 0.245}, "Sn1": {"Vzz_1e21_V_per_m2": 15.3, "asymmetry": 0.46}, "Sn2": {"Vzz_1e21_V_per_m2": -8.06, "asymmetry": 0.06}, "Sn3": {"Vzz_1e21_V_per_m2": -9.45, "asymmetry": 0.93}, "Sn4": {"Vzz_1e21_V_per_m2": -19.6, "asymmetry": 0.62}}}, "ground_state": {"method": "r²SCAN", "program": "dft", "energy_above_hull_meV_per_atom": 12, "magnetic_order": "none"}, "notes_on_the_results": {"notes": ["At Ca, Sn1, Sn2, Sn3 and Sn4, a coarser mesh of k-points may change the gradient by up to a quarter, or by 0.04 × 10²¹ V/m² where it is small.", "Where the asymmetry is near 1, Vzz's sign and axis say little.", "The remaining notes are on the crystal's structure and ground state.", "The ground state's bands, in r²SCAN, touch or overlap only slightly, and that functional can close a real gap."]}, "run_times": {"this_property": ["r²SCAN single point with electric field gradients, 2 runs (40 atoms): 41 s (48 k-points) and 65 s (108 k-points) on 16 vCPUs (AMD EPYC)."]}}